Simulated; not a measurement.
{"formula": "Na2Pd(NO2)4", "space_group": "Pna2_1", "property": "elastic stiffness", "method": {"name": "r²SCAN, from the stresses under strains of about 1% with the atoms relaxed, at 0 K", "program": "dft", "known_error": "In our tests of r²SCAN on semiconductors and insulators without moments, the bulk modulus was typically 6% from the measured one (167 crystals), and the shear modulus 4%, mostly too high (57)."}, "notes": ["The constants are the independent ones, in Voigt's notation, with x along a and y in the plane of a and b.", "The first three moduli are a polycrystal's, as Hill's means of Reuss's and Voigt's bounds, and they give the sound speeds and the Debye temperature. The hydrostatic bulk modulus is a single crystal's, in the limit of zero pressure. The minimum conductivity is Cahill's estimate of what vibrations alone would carry in the same solid fully disordered, at high temperature, and isn't the crystal's.", "An elastically stable crystal can still have unstable vibrations.", "The remaining notes are on the crystal's structure and ground state.", "In our tests on compounds of Rh, Ir, Pd, Pt or Au with oxygen or a halogen, the gap in r²SCAN was typically 30 to 50% narrower than HSE06's, which may itself be too wide."], "values": {"bulk_modulus_GPa": 26.2, "shear_modulus_GPa": 12.1, "young_modulus_GPa": 31.5, "poisson_ratio": 0.3, "elastically_stable": true, "elastic_constants_GPa": {"C11": 43.7, "C12": 17.6, "C13": 18.7, "C22": 30.3, "C23": 22.7, "C33": 50.0, "C44": 15.4, "C55": 15.8, "C66": 10.5}, "density_g_per_cm3": 2.85, "hydrostatic_bulk_modulus_GPa": 25.5, "bulk_modulus_bounds_GPa": [25.5, 26.9], "shear_modulus_bounds_GPa": [11.5, 12.7], "universal_anisotropy_index": 0.55, "bulk_over_shear_modulus": 2.16, "young_moduli_along_x_y_z_GPa": [32.6, 17.7, 32.1], "linear_compressibilities_along_x_y_z_per_TPa": [11.6, 22.0, 5.67], "longitudinal_sound_speed_km_per_s": 3.86, "transverse_sound_speed_km_per_s": 2.06, "mean_sound_speed_km_per_s": 2.3, "debye_temperature_K": 291, "minimum_lattice_thermal_conductivity_W_per_m_K": 0.8}, "structure": {"cell": {"a": 15.305, "b": 4.569, "c": 11.223}, "sites": [["Na", "4a", 0.0849, 0.2259, 0], ["Na", "4a", 0.1668, 0.7316, 0.3489], ["Pd", "4a", 0.1243, 0.5002, 0.6741], ["N", "4a", 0.0018, 0.4181, 0.7342], ["N", "4a", 0.1021, 0.217, 0.5355], ["N", "4a", 0.1472, 0.7784, 0.814], ["N", "4a", 0.2466, 0.5902, 0.6155], ["O", "4a", 0.0085, 0.7186, 0.3285], ["O", "4a", 0.0561, 0.0001, 0.5551], ["O", "4a", 0.0629, 0.5046, 0.177], ["O", "4a", 0.1155, 0.7348, 0.914], ["O", "4a", 0.1375, 0.2478, 0.4369], ["O", "4a", 0.1904, 1.0021, 0.7949], ["O", "4a", 0.1885, 0.0057, 0.1708], ["O", "4a", 0.2436, 0.2437, 0.0256]], "relaxed_in": "r²SCAN", "starting_structure": "a measured one from the Crystallography Open Database"}, "ground_state": {"method": "r²SCAN", "program": "dft", "energy_above_hull_meV_per_atom": 88, "magnetic_order": "none"}, "run_times": {"this_property": ["r²SCAN relaxation in a fixed cell for the elastic constants, 7 runs (60 atoms, 32 k-points): from 44 s to 4.1 min (both of those: 6 steps) on 16 vCPUs, summing to 14 min."]}}